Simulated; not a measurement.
{"formula": "CuAlCl4", "space_group": "P-42c", "property": "point defect", "of": {"defect": "Mg on Cu's site"}, "method": {"name": "HSE06 supercell at one k-point, with the atoms held where r²SCAN left them after a search in PBEsol, and corrected for its size", "program": "VASP 6.6.1, with our DFT code for the band gap and the permittivities, and pydefect 0.10.1 for the correction"}, "notes": ["Charges from +1 to −1 were calculated, in a supercell of 48 atoms whose images lie 10.9 Å apart. There, at one mean-value k-point, away from Γ, VASP relaxed twelve defect structures with PBEsol, and then, with r²SCAN, the best at each charge that the defect held. A relaxation stops, often at its first step in the second functional, once it is predicted to gain under 4 meV more in the first or 8 meV in the second, and that gain is counted. One that runs out of steps may have up to 50 meV left. The size correction (after Kumagai and Oba) uses a static permittivity of 4.1 to 5.4 by axis.", "This Mg has its usual valence at a charge of +1, so at −1 the last electrons may be trapped on the host's atoms beside it, or lie in its own 3s shell. Only the nearest neighbours are listed, so longer bonds may be left out.", "The remaining notes are on the crystal's structure and ground state.", "r²SCAN puts Cu's and Ag's filled d levels too high, so such a compound's gap is typically 1 to 2 eV too narrow, and can close."], "caution": "Some of these results are doubtful; see the notes after them.", "values": {"host_band_gap_eV": 4.49, "stable_charges": [1, -1], "transition_levels": [{"charges": "+1/-1", "above_valence_band_eV": 3.21, "below_conduction_band_eV": 1.28}]}, "structure": {"cell": {"a": 5.432, "c": 10.016}, "sites": [["Cu", "2e", 0, 0, 0], ["Al", "2b", 0.5, 0, 0.25], ["Cl", "8n", 0.2329, 0.2711, 0.6278]], "relaxed_in": "r²SCAN", "starting_structure": "a calculated one from the Materials Project"}, "ground_state": {"method": "r²SCAN", "program": "our DFT code", "energy_above_hull_meV_per_atom": 0, "magnetic_order": "none"}, "notes_on_the_results": {"notes": ["VASP then ran HSE06 on three of the defect's structures and on the perfect cell, with the atoms held. Those are the states that were stable in r²SCAN or might become so, and the hybrid hasn't tested any other charge. The valence-band top is the perfect cell's highest level, moved by r²SCAN's step from its k-point to the true top, and the gap of 4.5 eV is HSE06's by our DFT code.", "As the Fermi level rises through the gap, the defect's charge goes from +1 to −1. (+1/−1) lies 3.21 eV above the valence-band top and 1.28 eV below the conduction-band bottom. It takes more than one electron at once (negative U), and there the charge 0 lies 0.50 eV higher.", "Counting from the valence-band top, the study from r²SCAN's energies, in the same gap, has (+1/−1) at 3.24 eV.", "At a charge of +1, it has 4 Cl at 2.35 Å, where Cu had 4 Cl at 2.33 Å. At a charge of −1, it has 4 Cl at 2.37 to 2.62 Å and 1 Al at 2.65 Å, where Cu had 4 Cl at 2.33 Å, and lies 0.8 Å off the site, and one Cu atom has moved 1.3 Å towards the defect's site.", "HSE06 often makes so wide a gap too narrow, by a few tenths of an eV or, in the widest, by over 2 eV, so levels may lie further from one edge or both than is given, and one just inside the true gap may be missed."], "on_the_method": {"known_error": "Twenty donors' levels were 0.13 eV from measured ones on average, but the eight deeper than 0.1 eV were 0.3 off and the worst 1.2."}}, "run_times": {"this_property": ["Our DFT code, r²SCAN single point (12 atoms, 36 k-points): 6 s on 4 vCPUs (Intel Xeon 6975P-C).", "Our DFT code, HSE06 single point with band energies (12 atoms, 18 k-points, bands at 1 k-point): 29 s on 16 vCPUs (AMD EPYC).", "Our DFT code, r²SCAN single point with band energies (12 atoms, 64 k-points, bands at 4 k-points): 13 s on 4 vCPUs (AMD EPYC).", "Our DFT code, r²SCAN DFPT Γ-point phonons, permittivity and Born charges with their ground state (12 atoms, 36 k-points, further k-points of its own for the field's response): 62 s on 4 vCPUs (Intel Xeon 6975P-C).", "pydefect, finite-size charge corrections, 13 runs: 2 to 3 s each on 4 vCPUs, summing to 30 s.", "Its runs, timed or not, include those on the perfect crystal, and the semilocal search for the defect's structures."]}}